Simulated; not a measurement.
{"formula": "U2O2Se", "space_group": "P-3m1", "property": "magnetic ground state among collinear orders", "method": {"name": "r²SCAN", "program": "dft", "known_error": "On compounds of Ce, Yb and the actinides in our tests, it told rightly whether a magnet has a net moment or is an antiferromagnet in 29 of 41, and gave moments to 30 of 43 that have no magnetic order. Its competing phases and elements may have used any of our builds. Put on one zero, their energies agreed within 0.13 meV per atom in nine of ten, but about one magnetic run in fifty ended in another state."}, "notes": ["The moments are spins alone, and a site's is that within a sphere whose radius is about 0.4 of its atom's shortest bond.", "The values with spin–orbit coupling rest on a further run, with no atom moved and the spins started along c. All the others leave it out. A small change in an actinide's spin doesn't show that the coupling matters little.", "A partly filled 5f shell has several states in r²SCAN, and a calculation can end in one that is up to 0.1 eV per atom above the lowest, with another gap and another ranking of the magnetic orders.", "The moments on uranium are the spins alone, without the orbital moment, which opposes the spin and is usually as large or larger. The real moments on uranium, and their order, may be quite different, or they may vanish.", "r²SCAN can give a metal moments that are too large, or that the real one lacks, and can choose the wrong order."], "caution": "Some of these results are doubtful; see the notes after them.", "structure": {"cell": {"a": 3.911, "c": 7.112}, "sites": [["U", "2d", "1/3", "2/3", 0.2868], ["O", "2d", "1/3", "2/3", 0.6302], ["Se", "1a", 0, 0, 0]], "relaxed_in": "r²SCAN", "starting_structure": "a calculated one from the Alexandria database"}, "values": {"magnetic_order": "antiferromagnetic", "kind_of_order_is_decided_in_this_method": false, "net_moment_μB_per_formula_unit": 0.0, "site_moments_μB": {"U": [2.13, -2.13], "O": [0.06, -0.06]}, "with_spin_orbit": {"sizes_of_spin_moments_μB": {"U": 1.98}}, "without_it_on_the_same_k_points": {"sizes_of_spin_moments_μB": {"U": 2.13}}, "list_of_orders_from_another_structure_or_filling": [{"order": "the ground state's order (spins opposed in all of the U–U pairs at 3.74 Å, all at 4.71 Å and all at 6.17 Å)", "energy_meV_per_magnetic_atom": -174}, {"order": "spins opposed in none of the U–U pairs at 3.74 Å, all at 4.71 Å and all at 6.17 Å", "energy_meV_per_magnetic_atom": -147}, {"order": "spins opposed in 1/3 of the U–U pairs at 3.74 Å, 1/3 at 4.71 Å and all at 6.17 Å", "energy_meV_per_magnetic_atom": -112}, {"order": "spins opposed in 2/3 of the U–U pairs at 3.74 Å, 1/3 at 4.71 Å and all at 6.17 Å", "energy_meV_per_magnetic_atom": -106}, {"order": "parallel spins", "energy_meV_per_magnetic_atom": 0}]}, "ground_state": {"method": "r²SCAN", "program": "dft", "energy_above_hull_meV_per_atom": 0}, "notes_on_the_results": {"notes": ["By their coarse meshes of k-points, the list's energies can be several meV off.", "The runs in the list of orders had another structure, spin state or filling of the orbitals than the ground state, so their energies don't measure the coupling of its spins.", "Learned potentials relaxed some other structures of this formula and put them higher, and DFT didn't calculate them, so one may still be lower.", "Spins are opposed in all of the U–U pairs at 3.78 Å and in none at 3.91 Å. The spins form alternating (001) layers, 3.0 to 4.1 Å apart. The pairs that Se bridges at over 140° are U–Se–U at 6.09 Å (180°), all opposed.", "This is the lowest state found from nine collinear starts. The list's distances and energies, per U, are from rougher runs with fewer k-points, on the structure relaxed from parallel spins. With the two compared states relaxed and with the full k-points, this state lies 215 meV per U below parallel spins. The list leaves out further states, from −102 up.", "r²SCAN puts the filled 5f levels of uranium too high and the empty ones too low, which can close a gap. Such salts are usually insulators, so the real crystal may well have a gap.", "Spin–orbit coupling takes the ground state's density of states at the Fermi level from 0.04 to 0.11 per eV per atom.", "Its orders lie further apart than couplings of spins could put them, mostly by their fillings of the 5f orbitals, so the order is in doubt."]}}